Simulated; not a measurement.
{"formula": "In2WO6", "space_group": "P4_2/mnm", "property": "quasiparticle band gap", "method": {"name": "G₀W₀ from r²SCAN, without phonons or spin–orbit coupling, but for the values that name the coupling", "program": "dft", "known_error": "In our tests on 47 oxides of early transition metals, G₀W₀ from r²SCAN was nearly always too wide: by 0.3 eV on average against ten band gaps, and by 1.2 against 37 edges of absorption. With Ti, V or Cr that is probably partly because our basis is incomplete."}, "notes": ["For the gap with spin–orbit coupling, each band edge is moved as the coupling moves it in r²SCAN.", "Excitons absorb light below this gap: by some tens of meV in a covalent semiconductor, by up to several tenths of an eV in an oxide, and by 1 to 4 eV where molecular ions or separate groups, such as NO₂⁻ or VO₄³⁻, hold them.", "The DFT code gives the quasiparticle levels, and our own scripts extrapolate them in plane waves and k-points and interpolate them onto a denser mesh of k-points."], "structure": {"cell": {"a": 4.817, "c": 9.561}, "sites": [["In", "4e", 0, 0, 0.3355], ["W", "2a", 0, 0, 0], ["O", "4f", 0.2829, 0.2829, 0], ["O", "8j", 0.3117, 0.3117, 0.3504]], "relaxed_in": "r²SCAN", "starting_structure": "a calculated one from the Alexandria database"}, "values": {"band_gap_eV": 3.24, "gap_type": "direct", "valence_top_at": "Γ", "conduction_bottom_at": "Γ", "least_direct_gap_eV": 3.24, "numerical_error_eV": 0.08, "quasiparticle_weight_at_valence_top": 0.74, "quasiparticle_weight_at_conduction_bottom": 0.8, "gap_between_the_same_states_in_r²SCAN_eV": 2.04, "gap_between_the_same_states_with_bare_exchange_eV": 12.4, "band_gap_with_spin_orbit_eV": 3.23, "least_direct_gap_with_spin_orbit_eV": 3.23}, "ground_state": {"method": "r²SCAN", "program": "dft", "energy_above_hull_meV_per_atom": 23, "band_gap_eV": 2.04, "band_gap_with_spin_orbit_eV": 2.03, "magnetic_order": "none"}, "notes_on_the_results": {"notes": ["On 32 k-points, with the screening and the empty bands cut off at 100 eV, G₀W₀'s gap is an unconverged 2.93 eV. Extrapolating the mesh, from 8 and 32 points, changes that by +0.01 eV. Extrapolating the basis, by runs with harder PAW files and cutoffs of up to 260 eV on a coarser mesh, and by a remainder that is fitted to higher cutoffs in small cells, changes it by +0.30 eV. The numerical error is about ±0.08 eV, mostly from the basis.", "Spin–orbit coupling changes r²SCAN's gap by under 0.02 eV.", "The remaining notes are on the crystal's structure and ground state.", "The crystal lies 23 meV per atom above another structure of this formula, one built by analogy with a form of Fe₂WO₆, in space group Pbcn."]}, "run_times": {"this_property": ["G₀W₀@r²SCAN quasiparticle energies with their ground state, 4 runs (18 atoms): from 13 s (4 k-points, 580 bands, 100 eV screening cutoff) to 69 s (4 k-points, 1,174 bands, 165 eV screening cutoff) on 4 vCPUs (AMD EPYC), summing to 2.3 min.", "G₀W₀@r²SCAN quasiparticle energies with their ground state, 2 runs (18 atoms): 22 s (32 k-points, 580 bands, 100 eV screening cutoff) and 51 s (4 k-points, 2,218 bands, 260 eV screening cutoff) on 16 vCPUs (AMD EPYC).", "r²SCAN single point with band energies (18 atoms, 75 k-points, bands at 3 k-points): 9 s on 4 vCPUs (AMD EPYC).", "r²SCAN+SOC single point with band energies (18 atoms, 75 k-points, with a search for the band edges over many further k-points): 12 s on 16 vCPUs (AMD EPYC).", "Together these used 32 vCPU-minutes."]}}